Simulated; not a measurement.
{"series": "Decomposition of Ni(L)4 in the gas", "what_changes": "the ligand L", "about": "These values are gathered from the members' own records, and the series may have further members that aren't given here. A pair of members is compared in the methods that have both. The methods disagree on it if two put it in opposite orders, each by more than any stated margin, and it's otherwise too close to tell if one is within that margin. Signs are counted likewise. A percentage is null where the mean size is within the margin. Agreement between methods doesn't show that they're right.", "quantities": [{"quantity": "log10 of the forward rate per second of the first step of decomposition, or of a ceiling on it, at 300 °C", "methods_and_checks": ["Single points in Gaussian bases in the DFT code, on PBE0-D3(BJ) structures, for the single steps that a search with the learned potential OrbMol-v2 found likeliest. Saddles have transition-state theory's rates, and bonds that break without one a ceiling, from rejoining at every collision. The rates are for 10 Pa of the vapour in 100 Pa of N2, and are forward ones alone, so less is lost where the products rejoin. Surfaces, chains and routes of several steps aren't counted, and can be far faster. Against 5 measured rates of silanes' and aluminium alkyls' eliminations at high pressure, the rates were off by a mean factor of 18.1 in ωB97M-V, 19.8 in PBE0-D3(BJ) and 86.0 in r²SCAN-D4. As free-energy barriers, in ωB97M-V, 8 differences between them of over 0.2 eV (0.68 on average) were 29% off, and 100% had the right sign. So ωB97M-V missed our pass mark (tenfold, with differences under 50% off and 85% right in sign). No transition metal's rate was checked, nor the slowing at low pressure."], "members": [{"member": "Ni(CO)4", "note": "In ωB97M-V at 300 °C the fastest is Ni(CO)4 → Ni(CO)3 + CO, which has only a ceiling. It's for single molecules, with no oligomer counted. Its own record has doubts.", "ωB97M-V": 5.4, "PBE0-D3(BJ)": 4.7, "r²SCAN-D4": 3.6, "ωB97M(2)": 2.6, "CCSD(T)": 4.2}, {"member": "Ni(PF3)4", "note": "In ωB97M-V at 300 °C the fastest is Ni(PF3)4 → Ni(PF3)3 + PF3, which has only a ceiling. It's for single molecules, with no oligomer counted. Its own record has doubts.", "ωB97M-V": 6.3, "PBE0-D3(BJ)": 6.0, "r²SCAN-D4": 4.1, "ωB97M(2)": 2.8, "CCSD(T)": 5.4}], "agreement": {"margin": 0.5, "all methods": {"on_each_member's_sign": {"agree": 2, "disagree": 0}, "on_each_pair's_order": {"agree": 0, "disagree": 0, "too_close_to_tell": 1}}, "PBE0-D3(BJ) against ωB97M-V": {"on_each_member's_sign": {"agree": 2, "disagree": 0}, "on_each_pair's_order": {"agree": 1, "disagree": 0}, "mean_difference": -0.5, "mean_absolute_difference_as_percent_of_the_mean_size": 8.5, "mean_absolute_difference_in_changes_between_members_as_percent_of_their_mean_size": 44.4}, "r²SCAN-D4 against ωB97M-V": {"on_each_member's_sign": {"agree": 2, "disagree": 0}, "on_each_pair's_order": {"agree": 0, "disagree": 0, "too_close_to_tell": 1}, "mean_difference": -2.0, "mean_absolute_difference_as_percent_of_the_mean_size": 34.2, "mean_absolute_difference_in_changes_between_members_as_percent_of_their_mean_size": 44.4}, "ωB97M(2) against ωB97M-V": {"on_each_member's_sign": {"agree": 2, "disagree": 0}, "on_each_pair's_order": {"agree": 0, "disagree": 0, "too_close_to_tell": 1}, "mean_difference": -3.15, "mean_absolute_difference_as_percent_of_the_mean_size": 53.8, "mean_absolute_difference_in_changes_between_members_as_percent_of_their_mean_size": 77.8}, "CCSD(T) against ωB97M-V": {"on_each_member's_sign": {"agree": 2, "disagree": 0}, "on_each_pair's_order": {"agree": 1, "disagree": 0}, "mean_difference": -1.05, "mean_absolute_difference_as_percent_of_the_mean_size": 17.9, "mean_absolute_difference_in_changes_between_members_as_percent_of_their_mean_size": 33.3}}}]}